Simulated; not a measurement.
{"what": "One Ar atom of 50 eV hits a rearranged form of amorphous Si₃N₄ with NH₂ and NH, along the normal, as an ion from a plasma would", "aimed_at": "a point 0.1 Å from the highest Si atom", "series": "Other records change one of the energy, the projectile, the angle, the aim and the surface.", "method": "Born–Oppenheimer dynamics on r²SCAN forces from plane-wave PAW DFT in VASP, at a cutoff of 400 eV, with the PAW files Si_GW, N_GW_new, H_GW and Ar_GW, the Γ point, Gaussian smearing of 0.08 eV and no dipole correction. Our script moved the atoms by velocity Verlet, with a varying time step. The slab was relaxed in r²SCAN, to forces of 0.04 eV/Å, and starts at rest, with no thermal or zero-point motion. The Ar arrives as a neutral atom with 50 eV far from the surface, and stands for an ion that has been neutralised on its way in. The atoms at the slab's back are on weak springs, with friction and a mass of at least 16 daltons, so that they take up the shock as a deep solid would. Atoms over 6.1 Å to the side of the first contact have a weaker friction, which takes up what would have spread sideways, unless the projectile has touched them or they're off their sites. Spin-polarised states are tried as atoms come loose. They're also tried every 70 steps while a bond is broken. Up to 32 more trials come every four steps while a recoil of B, C, N, O, S, Se, Mo or W that has been torn from its bonds has no moment, or has come back with a high spin (when a lower one is tried), and up to 20 of them every ten steps while a bond is broken and there's no spin. A torn recoil counts as loose. If a trial's state is lower, and the atom or group that gains the moment is loose, that gets the difference back as motion, having been pulled back by too high a state. Otherwise the difference is lost. Whatever comes clear of the slab is taken out of the cell, and its energy is corrected for the rest of its way by calculating it and the slab apart. The run ends 60 fs after the last atom had 1 eV or was on its way out, or at a limit of time or steps. It goes on for up to 510 fs after the hardest collision while a halogen, or a projectile heavier than He, is driven in and most of the energy is potential, since it may then rebound. This one first stopped at 236 fs, and was continued in case a displaced atom had been slow only at its turning point. If a bond has changed, an atom other than H is over 2 Å from its place, or the slab has gained or lost an atom, it's then relaxed with its back held, which is a sudden quench.", "surface": "The slab was cut from a glass that learned NEP potentials quenched from the melt, and that r²SCAN+rVV10 relaxed to zero stress. Its lower part is held, and the cut bonds there are capped with H. The learned PET-MAD-S 1.6 annealed both the glass and the slab's top, and r²SCAN+rVV10 then chose among several forms. This is one patch of 1.2 nm² of one glass, whose sites differ from each other and from other patches'. Its top has tetrahedra that share an edge, which may be unusually reactive. All that, and any count in its name, describes the surface as it was first made. A further search with nothing added, on learned potentials and then in DFT, found a rearranged form, which is the start here. Its energy against the first, in eV a cell, is -0.89 in r²SCAN+rVV10, -1.07 in RPBE and -0.80 in rev-vdW-DF2. Back bonds broken: 3 Si–N. New ones: 2 Si–N. It has 2 more NH and 1 fewer NH₂. Pairs of tetrahedra that share an edge, which may be unusually reactive: 6, against 5 at first. A real surface needn't have this form. For this impact it was repeated sideways, to 2 times the area. The cell is Si₆₂N₉₂H₅₆, over 233 Å², and 10.2 Å thick. Here only 54 atoms count as its back, and the rest are free.", "known_errors": "This is one trajectory, and no yield or mean. The first collision changes smoothly with the aim and the energy, but what leaves and what damage stays can change wholly with a shift of a few tenths of an Å, as a real surface's vibrations would bring. The surface is undamaged, where one under a plasma is soon disordered. The electrons stay in their ground state, so an ion's neutralisation energy and any heating of the electrons are left out. Along the part of its path that lies no more than 1 Å outside the slab, Lindhard and Scharff's formula puts the projectile's loss to them at 1.2 eV (2% of its energy), which is only a rough guide for so slow an atom, and ignores the slab's gap, which should lessen it. The usual cells' sizes and frictions were tested with the learned potential NEP89 and a ZBL repulsion, on 780 impacts of Ar at 25 to 75 eV on 13 surfaces, against cells of about 800 to 1,500 atoms, which for the amorphous ones were wider but no deeper. The projectile's fate was the same in 97%, and the energy that it kept differed by a mean 0.4% of the impact's. Where either cell lost an atom off its top, both lost as many in about 70%. The counts of broken bonds differed by 28% of their mean. This sort of impact hasn't been checked against measurements.", "doubts": ["Some of these results are doubtful; see the notes after them."], "depths": "Depths count down from the host's top, which is the highest atom of its own elements in the slab at rest, outside any loose molecule, and are negative above that. Bonds are judged by distance.", "first_atoms_near_the_line_of_flight_in_r²SCAN": [{"atom": "H", "depth_Å": -0.73, "off_the_line_by_Å": 0.6, "bonded_to": "1 N", "its_shortest_bond_Å": 1.01, "Bader_charge_e": 0.49}, {"atom": "N", "depth_Å": 0.0, "off_the_line_by_Å": 0.66, "bonded_to": "1 Si and 2 H", "its_shortest_bond_Å": 1.01, "Bader_charge_e": -1.77}, {"atom": "H", "depth_Å": -0.02, "off_the_line_by_Å": 1.68, "bonded_to": "1 N", "its_shortest_bond_Å": 1.02, "Bader_charge_e": 0.53}, {"atom": "Si", "depth_Å": 1.51, "off_the_line_by_Å": 0.1, "bonded_to": "4 N", "its_shortest_bond_Å": 1.69, "Bader_charge_e": 3.07}], "outcome_in_r²SCAN": "The Ar is reflected, and keeps 1.52 eV (3.0% of its energy). Knocked off the top: H. Once relaxed, atoms of the slab that have moved by over 1 Å: 3 Si, 6 N and 10 H (the deepest began 4.3 Å beneath the host's top), of which 1 took a like atom's place (1 with no change of bonds, as when a group turns). The furthest move is 4.20 Å. Bonds between its remaining atoms that are broken: 6 Si–N. New ones: 7 Si–N (1.71 to 1.97 Å).", "the_trajectory_in_r²SCAN": {"fs": 347, "steps": 400, "the_projectile's_greatest_depth_Å": 0.82, "its_closest_approaches_Å": {"H": 1.46, "N": 1.57, "Si": 1.74}, "falls_to_a_lower_electronic_state": ["0.22 eV at 41 fs"], "what_came_clear": [{"what": "H", "through": "the top", "clear_after_fs": 70, "from_depths_Å": [-0.7], "kinetic_energy_far_away_eV": 4.19, "degrees_from_the_normal": 53, "cost_of_the_rest_of_its_way_when_taken_out_eV": -0.01}, {"what": "Ar", "through": "the top", "clear_after_fs": 177, "kinetic_energy_far_away_eV": 1.52, "degrees_from_the_normal": 12, "turned_by_degrees": 168, "cost_of_the_rest_of_its_way_when_taken_out_eV": 0.02}], "greatest_kinetic_energy_of_one_of_the_slab's_atoms_eV": {"Si": {"in_the_trajectory": 4.31, "from_a_head-on_collision_of_two_free_atoms": 48.48}, "N": {"in_the_trajectory": 20.41, "from_a_head-on_collision_of_two_free_atoms": 38.44}, "H": {"in_the_trajectory": 5.51, "from_a_head-on_collision_of_two_free_atoms": 4.8}}, "where_the_energy_is_at_the_end_eV": {"the_motion_of_all_that_left": 5.71, "the_motion_of_all_that_stayed": 10.45, "potential_energy": 16.75, "taken_up_by_friction": 17.33, "lost_in_changes_of_electronic_state": 0.22, "lost_by_the_total's_error": -0.46}, "some_steps": {"columns": ["fs", "the projectile's depth, Å", "its kinetic energy, eV", "its nearest atom, Å", "the slab's kinetic energy, eV", "the potential energy, eV"], "rows": [[0.8, -3.65, 50.01, "H 2.98", 0.0, -0.01], [5.0, -3.0, 49.91, "H 2.35", 0.0, 0.08], [9.2, -2.36, 48.88, "H 1.76", 0.03, 1.06], [13.4, -1.72, 43.0, "H 1.46", 1.3, 5.66], [17.4, -1.18, 31.39, "N 1.59", 6.47, 12.07], [18.5, -1.05, 28.32, "N 1.57", 8.33, 13.29], [24.7, -0.44, 18.25, "N 1.95", 22.61, 9.07], [31.8, 0.11, 11.58, "Si 1.78", 23.72, 14.64], [44.4, 0.61, 1.83, "Si 2.01", 23.58, 24.39], [70.3, 0.82, 0.93, "H 1.97", 16.58, 27.94], [134.4, 0.13, 1.15, "H 2.03", 13.97, 25.8], [158.6, -0.48, 1.52, "H 2.92", 13.94, 23.66], [198.9, null, null, null, 13.55, 21.55], [320.2, null, null, null, 9.52, 19.0]]}}, "the_hardest_collision": {"about": "The step with the greatest force on the projectile, before anything had left. Its potential energy counts from the slab at rest and the projectile far away, and is a single point in each method on r²SCAN's structures.", "fs": 17.4, "depth_Å": -1.18, "nearest_atom": "N", "distance_Å": 1.59, "r²SCAN_force_eV_per_Å": 29.0, "the_projectile's_kinetic_energy_eV": 31.39, "potential_energy_eV": {"r²SCAN": 12.07, "r²SCAN+rVV10": 11.97, "PBEsol": 11.26, "RPBE": 12.11}, "the_methods'_spread": "0.85 eV, which is 2% of the impact's energy"}, "afterwards": {"about": "The slab was relaxed in r²SCAN to forces of 0.06 eV/Å, which can leave a few tenths of an eV of strain. The lasting energy is that of this slab, and of each atom or group that was taken out, relaxed and at rest, over the untouched slab's and the free projectile's. The other methods' are single points on r²SCAN's structures.", "lasting_energy_eV (negative is downhill)": {"r²SCAN": 7.67, "r²SCAN+rVV10": 7.68, "PBEsol": 7.44, "RPBE": 7.09}, "methods_on_its_sign": "they agree", "starting_places_with_no_like_atom_within_1_Å": "3 Si, 6 N and 10 H", "net_moment_before_and_after_μB": [0.0, 1.0], "the_furthest_moves_of_over_1_Å": ["N from 0.42 0.51 0.00 to 3.10 3.44 -1.39", "H from 3.62 3.94 -0.24 to 6.21 2.40 0.26", "H from 1.14 1.23 0.02 to 2.55 3.07 -0.62", "H from 4.27 2.47 0.19 to 5.74 4.01 0.30", "Si from -0.09 -0.03 -1.51 to 0.95 0.37 -3.29", "N from 3.70 2.96 -0.50 to 5.48 3.07 0.02", "H from -2.51 2.29 -3.80 to -2.91 2.87 -2.22", "H from 3.68 6.98 -1.33 to 5.36 7.35 -1.37", "N from -1.15 -1.44 -1.40 to -2.14 -2.41 -2.13", "H from 3.03 -6.92 -0.24 to 2.40 -8.31 -0.22"]}, "starting_structure": {"about": "36 atoms at and beneath the first contact, relaxed in r²SCAN. All places are in Cartesian Å, with x and y from the aim, and z from the host's top. The line of flight crosses x = y = 0 at z = -1.51.", "cell": [[-10.136, 10.854, 0.0], [-11.321, -10.854, 0.0], [0.0, 0.0, 24.2]], "r²SCAN_gap_on_these_k-points_eV": 4.22, "atoms": ["H 0.58 -0.17 0.73", "H 4.27 2.47 0.19", "H 1.14 1.23 0.02", "N 0.42 0.51 0.00", "H 3.62 3.94 -0.24", "N 3.70 2.96 -0.50", "H 3.55 -1.72 -0.78", "H -2.10 -1.49 -1.05", "H 1.62 4.81 -1.13", "H 3.09 -3.88 -1.33", "H 0.36 3.77 -1.36", "N -1.15 -1.44 -1.40", "N 3.35 -1.00 -1.45", "Si -0.09 -0.03 -1.51", "N 0.95 4.46 -1.81", "H -1.00 2.10 -2.11", "Si 4.18 2.64 -2.12", "H 0.01 -4.49 -2.41", "N -0.42 1.36 -2.50", "Si 4.49 -0.31 -2.51", "H -2.31 -0.06 -2.60", "N 0.77 -0.95 -2.66", "N -3.27 -0.33 -2.77", "Si -0.45 -2.13 -2.84", "Si 2.36 -1.18 -2.88", "N 0.24 -3.67 -2.98", "N -3.28 2.45 -3.13", "Si -4.21 1.06 -3.14", "N 2.73 2.57 -3.15", "Si 1.69 3.96 -3.30", "N 2.74 -2.64 -3.67", "N 3.28 0.00 -3.70", "H -2.51 2.29 -3.80", "Si -0.05 1.66 -4.17", "N -1.26 -1.92 -4.34", "N 1.21 0.83 -5.03"]}, "notes_on_the_results": {"doubts": ["The run reached its limit of steps at 347 fs, so more might yet have happened."]}, "run_times": ["r²SCAN relaxation in VASP (210 atoms): 3,428 s on 32 vCPUs (Intel Xeon).", "single points of a free atom or molecule in VASP, in several spin states (r²SCAN), 2 runs (1 atoms): 30 to 32 s each on 16 vCPUs (AMD EPYC).", "a leg of a r²SCAN trajectory in VASP, 16 runs (211 atoms): 4,501 to 13,962 s each on 32 vCPUs (AMD EPYC, Intel Xeon).", "r²SCAN relaxation in VASP, after an impact, 3 runs (209 atoms): 5,391 to 10,118 s each on 32 vCPUs (AMD EPYC, Intel Xeon).", "single points in VASP (r²SCAN, r²SCAN+rVV10, PBEsol, RPBE), 3 runs (209 to 211 atoms): 425 to 892 s each on 32 vCPUs (Intel Xeon).", "single points of a free atom or molecule in VASP, in several spin states (r²SCAN, r²SCAN+rVV10, PBEsol, RPBE), 2 runs (1 atoms): 54 to 65 s each on 16 vCPUs (AMD EPYC).", "r²SCAN single point in VASP, with Bader's charges by critic2 (210 atoms): 296 s on 32 vCPUs (AMD EPYC)."]}